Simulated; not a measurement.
{"formula": "NpBr4", "space_group": "P2/c", "property": "Mössbauer parameters", "of": {"nucleus": "237Np"}, "method": {"name": "r²SCAN+rVV10", "program": "dft", "known_error": "In our tests its isomer shifts missed 6 measured ones by 6 mm/s on average, of a range of 92."}, "notes": ["The parameters are for atoms at rest. They are calculated with harder PAW data than usual. Velocities are for the γ ray of 59.54 keV. The coupling is eQVzz, for the ground level's tabulated quadrupole moment Q of +3886 mb (Stone, IAEA, INDC(NDS)-0833, 2021).", "The isomer shift is against NpAl₂, from the density at the nucleus by a straight line that is fitted to the measured shifts of 6 sites. So few sites, of which only one is in a metal, make the known error itself unsure. The one of Np(VI) was missed by 16 mm/s when it was left out of the fit. We haven't compared this nucleus's calculated couplings with measured ones.", "Spin–orbit coupling is left out, which can move the gradients at and beside Np. In our tests it moved some heavy elements' by next to nothing, and Bi's in Bi₂Se₃ by over half.", "The gradients are those of the magnetic state, whose order, uneven filling of the orbitals or slight distortion can give a site a gradient or an asymmetry that the structure's symmetry forbids.", "The remaining notes are on the crystal's structure and ground state.", "A partly filled 5f shell has several states in r²SCAN, and a calculation can end in one that is up to 0.1 eV per atom above the lowest, with another gap and another ranking of the magnetic orders.", "The ground state's moments on neptunium are the spins alone, without the orbital moments that spin–orbit coupling brings. The real moments on neptunium, and their order, may be quite different, or they may vanish.", "r²SCAN puts the filled 5f levels of neptunium too high and the empty ones too low, so the real gap may be much wider than r²SCAN's, as it was by 1.5 to 2 eV in our tests of three dioxides.", "r²SCAN+rVV10 can choose the wrong magnetic order, or give one to a crystal that really has none."], "caution": "The crystal's structure or ground state is in some doubt; see the notes after the results.", "structure": {"cell": {"a": 6.871, "b": 7.779, "c": 7.048, "beta": 111.43}, "sites": [["Np", "2e", 0, 0.1548, 0.25], ["Br", "4g", 0.2425, 0.1171, 0.0017], ["Br", "4g", 0.2602, 0.3802, 0.4923]], "relaxed_in": "r²SCAN+rVV10", "starting_structure": "a calculated one from the Open Quantum Materials Database"}, "values": {"sites": {"Np": {"isomer_shift_mm_per_s": -2, "quadrupole_coupling_mm_per_s": null}}}, "ground_state": {"method": "r²SCAN+rVV10", "program": "dft", "energy_above_hull_meV_per_atom": 15, "magnetic_order": "ferromagnetic", "kind_of_order_is_decided_in_this_method": false}, "notes_on_the_results": {"notes": ["At Np the calculation gives a quadrupole coupling eQVzz of −26.70 mm/s, from Vzz = −13.6 at 47° to its shortest bond (to Br) and η = 0.71, with Vzz in 10²¹ V/m².", "No quadrupole coupling is given as a value, since the f shell may be partly filled, and this calculation can't be relied on for which of its orbitals are filled.", "No hyperfine field is given, since at Np it usually comes mostly from the 5f electrons' orbital moment, which needs spin–orbit coupling.", "The remaining notes are on the crystal's structure and ground state.", "The crystal lies 15 meV per atom above another structure of this formula, one built by analogy with a form of ThBr₄, in space group I4_1/a.", "The magnetic order is undecided, since the lowest states are too close to rank with confidence.", "The gap depends on the order: in r²SCAN+rVV10 and on the same k-points, another state, with opposed spins and no net moment, has a gap that is 0.13 eV wider.", "The magnetic order is in doubt, since the runs that ranked the orders may have filled the orbitals differently."]}, "run_times": {"this_property": ["r²SCAN+rVV10 single point with electric field gradients (10 atoms, 120 k-points, spin-polarised, 800 eV cutoff): 14 min on 32 vCPUs (Intel Xeon)."]}}